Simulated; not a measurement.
{"formula": "AuAsO3", "space_group": "C2/m", "property": "lattice thermal conductivity", "of": {"temperature_K": 600}, "method": {"name": "the phonons' Boltzmann equation with three-phonon, four-phonon and isotope scattering but none by electrons, and wave-like tunnelling between branches, on forces from r²SCAN", "program": "The DFT code, phono3py 4.13 and FourPhonon 1.3, with our own scripts for the force constants", "known_error": "In our test of r²SCAN near 300 K on 44 crystals that are bonded in three dimensions, it lay typically 13% above single crystals' measured values and 50% above polycrystals', and one in ten was off by a factor of 2. None of those was a metal or a magnet, or held hydrogen."}, "notes": ["The crystal is taken as perfectly ordered, and any mixing of its elements on one kind of site, as in a solid solution, would usually lower the conductivity, and greatly if their masses differ widely.", "The conductivity is a mean over directions, for the perfect lattice as it is at 0 K, whether or not that survives to this temperature.", "The force constants were fitted to the forces in 142 randomly displaced supercells, without the long-range forces of Born charges, which need a gap.", "In r²SCAN the crystal has no gap, or one of under 0.1 eV. Heat that electrons carry, which is most of a good metal's, is left out, and so is their scattering of phonons. In our test, InAs, InSb and black phosphorus, whose calculated gaps are under 0.1 eV, came within 13% of their measured conductivities. Cu, TiC and θ-TaN came within 15% of the lattice's part in published calculations that have that scattering, but W was 4 times as high. Al was about 2 to 3.5 times as high as published even without it. TiN, HfN, TaC and NbC, which were checked for their high values, were 4 to 9 times as high as published lattice parts.", "The strongest bonds set the cubic forces' share, which says little of a loosely held atom.", "The carriers' medians are weighted by the heat that each mode carries, and that of the free path needn't be the product of the other two. These medians follow whichever modes still carry the heat, so more scattering can raise them.", "Branches are counted from the lowest at each wavevector.", "The phonons' mesh has 770 wavevectors, and a listed mode's share of the heat is that of all its equivalent wavevectors together. The modes nearest Γ also stand for the longer waves that the mesh misses, so their shares, and those of the lowest frequencies, depend on the mesh. The four-phonon rates are sampled at random, so the lifetime and share of a mode that is scattered mostly that way can be far off.", "Tunnelling between branches is in the conductivity, and is left out of the shares of the heat and of the medians.", "An element's sites are numbered in the order in which the structure lists them.", "The heat capacity and the diffusivity too are the vibrations' alone.", "The supercells' electrons are smeared by 0.2 eV, which weakens any anomaly that comes from the Fermi surface.", "Wavevectors q are in the reciprocal axes of the conventional cell.", "The values leave out spin–orbit coupling."], "caution": "The crystal's structure or ground state is in some doubt; see the notes after the results.", "structure": {"cell": {"a": 4.976, "b": 8.406, "c": 6.325, "beta": 104.47}, "sites": [["Au", "4g", 0, 0.1719, 0], ["As", "4h", 0, 0.3397, 0.5], ["O", "4i", 0.4386, 0, 0.6721], ["O", "8j", 0.1333, 0.1871, 0.3377]], "relaxed_in": "r²SCAN", "starting_structure": "a calculated one from the Open Quantum Materials Database"}, "values": {"conductivity_W_per_m_K": 7.7, "conductivity_by_axis_W_per_m_K": {"a": 7.4, "b": 6.4, "c": 8.5}, "principal_conductivities_W_per_m_K": [6.4, 6.7, 10], "isotopically_pure_conductivity_W_per_m_K": 7.7, "conductivity_in_100_nm_grains_W_per_m_K": 5.4, "conductivity_by_axis_within_one_100_nm_grain_W_per_m_K": {"a": 5.7, "b": 5.0, "c": 5.2}, "frequency_below_which_heat_is_carried_in_100_nm_grains_cm-1": {"50%": 95, "90%": 305}, "percent_of_heat_by_the_lowest_three_branches_in_100_nm_grains": 46, "lattice_thermal_diffusivity_mm2_per_s": 2.6, "isochoric_heat_capacity_MJ_per_m3_K": 2.95, "heat_carriers": {"median_free_path_nm": 22, "median_speed_km_per_s": 3.0, "median_lifetime_ps": 8.5, "percent_of_heat_capacity_that_carries_half_the_heat": 1.7}, "frequency_below_which_heat_is_carried_cm-1": {"50%": 65, "90%": 249}, "percent_of_heat_by_frequency_cm-1": {"0 to 50": 42, "50 to 100": 23, "100 to 150": 13, "150 to 200": 7, "200 to 250": 5, "250 to 300": 3, "300 to 350": 2, "350 to 400": 2, "over 400": 4}, "percent_of_heat_by_branch": {"1": 19, "2": 23, "3": 18, "4": 6, "5": 3, "6": 2, "7 to 30": 29}, "modes_that_carry_the_most_heat": [{"branch": 1, "at": "q = (1/11, 0, 0)", "equivalent_wavevectors": 2, "frequency_cm-1": 16, "speed_km_per_s": 4.5, "lifetime_ps": 120, "percent_of_heat": 3.9}, {"branch": 1, "at": "q = (1/11, 1/5, 0)", "equivalent_wavevectors": 4, "frequency_cm-1": 19, "speed_km_per_s": 3.5, "lifetime_ps": 69, "percent_of_heat": 3.2}, {"branch": 2, "at": "q = (1/11, 1/5, −1/7)", "equivalent_wavevectors": 4, "frequency_cm-1": 37, "speed_km_per_s": 4.5, "lifetime_ps": 30, "percent_of_heat": 2.1}, {"branch": 2, "at": "q = (0, 1/5, 0)", "equivalent_wavevectors": 2, "frequency_cm-1": 20, "speed_km_per_s": 2.3, "lifetime_ps": 160, "percent_of_heat": 2.0}, {"branch": 3, "at": "q = (0, 1/5, 1/7)", "equivalent_wavevectors": 4, "frequency_cm-1": 51, "speed_km_per_s": 5.7, "lifetime_ps": 16, "percent_of_heat": 1.9}, {"branch": 2, "at": "q = (1/11, 0, 0)", "equivalent_wavevectors": 2, "frequency_cm-1": 16, "speed_km_per_s": 2.4, "lifetime_ps": 180, "percent_of_heat": 1.7}, {"branch": 3, "at": "q = (0, 0, 1/7)", "equivalent_wavevectors": 2, "frequency_cm-1": 49, "speed_km_per_s": 6.2, "lifetime_ps": 19, "percent_of_heat": 1.6}, {"branch": 3, "at": "q = (1/11, 0, −1/7)", "equivalent_wavevectors": 2, "frequency_cm-1": 38, "speed_km_per_s": 5.7, "lifetime_ps": 20, "percent_of_heat": 1.3}], "heat_capacity_weighted_anharmonic_linewidth_percent_of_frequency": 2.6, "cubic_forces_at_classical_thermal_displacements_percent_of_harmonic": 18, "four_phonon_percent_of_heat_carrying_phonons_scattering": 15, "tunnelling_percent_of_conductivity": 4}, "ground_state": {"method": "r²SCAN", "program": "dft", "energy_above_hull_meV_per_atom": 57, "magnetic_order": "none"}, "notes_on_the_results": {"notes": ["The direction of the lowest principal value lies along b.", "The conductivity would be 26% higher without four-phonon scattering, and 1% lower in the relaxation-time approximation.", "Our own correction for the longest sound waves, which phono3py's mesh samples poorly, gives 10% of the conductivity.", "The grains' walls are taken to scatter every phonon. The conductivity in grains includes 0.31 W/(m K) of tunnelling, which was calculated again with the walls' scattering added to the modes' widths. The values by axis within one grain include tunnelling.", "Tunnelling isn't calculated again for the mean values without four-phonon scattering and with one isotope of each element, but is held at 0.31 W/(m K).", "By the fitted force constants, the lowest optical mode at Γ is 86 cm⁻¹, moving the atoms mostly along b, with 40% of its kinetic energy on As, 38% on Au and 22% on O (14% on O2); and the lowest mode of the waves that double the cell, at q = (0, 0, 1/2), is 36 cm⁻¹, moving the atoms mostly along b, with 61% of its kinetic energy on As and 38% on O (25% on O2 and 13% on O1). Under 40 cm⁻¹ the fit can be off by tens of cm⁻¹, and can hide a weak instability. A mode can be low because its atoms are heavy, so these shares needn't show which atom is held most loosely.", "A separate calculation of its harmonic spectrum, by frozen waves, found no imaginary mode at its own wavevectors.", "The remaining notes are on the crystal's structure and ground state.", "The ground state's bands, in r²SCAN, touch or overlap only slightly, and that functional can close a real gap."]}, "run_times": {"this_property": ["Drawing of randomly displaced supercells: 2 s on 4 vCPUs (AMD EPYC).", "r²SCAN single point, 146 runs: from 8 s (30 atoms, 36 k-points) to 56 s (50 atoms, 80 k-points) on 16 vCPUs (AMD EPYC), summing to 50 min.", "phono3py and FourPhonon, phonon Boltzmann transport with three-phonon scattering and randomly sampled four-phonon processes, after a fit of force constants to given forces (10 atoms, 770 three-phonon q-points): 5.0 min on 16 vCPUs (AMD EPYC).", "Together these used 15 vCPU-hours."]}}